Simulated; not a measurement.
{"formula": "HfMn2", "space_group": "P6_3/mmc", "property": "phonon-limited electrical resistivity", "method": {"name": "An attempt at harmonic phonons and their coupling to the electrons by linear response in r²SCAN, without spin–orbit coupling, and then at the Boltzmann equation, whose result our own script scales to the converged plasma energy", "program": "dft", "known_error": "In our tests, several metals that have been made had an imaginary phonon in PBEsol, and of the 48 that didn't, three had one in r²SCAN."}, "notes": ["The remaining notes are on the crystal's structure and ground state.", "A non-collinear magnetic order, of which none was calculated, may be lower.", "r²SCAN can give a metal moments that are too large, or that the real one lacks, and can choose the wrong order.", "r²SCAN's large moments on Mn made several metals' volumes over 5% too large in our tests."], "caution": "Some of these results are doubtful; see the notes after them.", "structure": {"cell": {"a": 5.154, "c": 8.262}, "sites": [["Hf", "4f", "1/3", "2/3", 0.0681], ["Mn", "2a", 0, 0, 0], ["Mn", "6h", 0.8289, 0.6578, 0.25]], "relaxed_in": "r²SCAN", "starting_structure": "a measured one from the Crystallography Open Database"}, "values": {"resistivity_300K_microohm_cm": null}, "ground_state": {"method": "r²SCAN", "program": "dft", "energy_above_hull_meV_per_atom": 0, "magnetic_order": "antiferromagnetic"}, "notes_on_the_results": {"notes": ["No value is given. The ground state has moments, which a run in PBEsol didn't keep, and this calculation is of the crystal without them.", "Its phonons are real at the calculated wavevectors but come out imaginary between them, as they do in a crystal that is nearly unstable, or on a mesh that is too coarse. There were 2 runs, in which the phonons' mesh, the k-points and the Fermi surface's mesh stood for supercells of the following widths. At 15, 29 and 87 Å, a calculated phonon was imaginary, at 1.9i meV. At 16, 32 and 97 Å, some phonons came out imaginary between the calculated wavevectors, and λ was 2.05. No larger mesh was tried, by our limits on a calculation's memory and time. Its electrons' mean free path would be only a few atomic spacings, where the Boltzmann equation fails. The run's numbers follow all the same. They may be far off.", "The DFT code relaxed the crystal again in r²SCAN, where its volume is 13.4% smaller and its cell's proportions change by 4%. Linear response gave its harmonic phonons and their coupling to the electrons, on a mesh that stands for a supercell 16 Å wide. The electrons' smearing of 0.4 eV, with which the phonons were calculated, can hide a weak charge-density wave. For the sums over the Fermi surface, the phonons and their coupling were interpolated onto a much denser mesh.", "By the Boltzmann equation, phonons give a perfect crystal 211 μΩ cm at 300 K, as the inverse of its mean conductivity. It is 249 in the plane of a and b, and 162 along c.", "Carriers, in r²SCAN: a plasma energy of 3.45 eV, 1.20 states per eV per atom at the Fermi level, and a root mean square speed of 0.23 × 10⁶ m/s. The plasma energy is a root mean square over directions. It is 3.20 in the plane of a and b, and 3.90 along c.", "Scattering: λ = 2.05, and λ_tr = 2.13 with each collision counted by how much it turns the current. Half of λ_tr comes from phonons under 8.4 meV. The lifetime, by Drude's formula, is 1.94 fs.", "In μΩ cm, the resistivity is 1207 λ_tr over the square of the plasma energy in eV, times 0.97 for how fully 300 K excites the phonons, and times 1.00 for the rest: the current favours the states that scatter least, and the bands change within kT of the Fermi level. With only the temperature and the phonons' excitation changed, as in Ziman's formula, it rises by 0.350% per K at 300 K, and falls to 42.2 μΩ cm at 77 K, where that formula errs high. Half of the resistivity at 77 K comes from phonons under 6.2 meV.", "The mean free path, weighted by the current, is 0.532 nm. That is so short that a real crystal's resistivity would begin to saturate, below this value. A square wire 8 nm wide along c, the best of three directions at right angles, would have 168 μΩ cm, if its walls scatter every electron diffusely. Wires in other directions may differ: in our two tests on cubic metals, they gave up to 7% more in NiAl, and about twice as much in ReO₃.", "By Drude's formula, the resistivity is scaled from the plasma energy on the Fermi surface's mesh to the converged one. The mean free path isn't scaled, and its change with the mesh isn't given. With an eighth of the points on the mesh for the Fermi surface, the resistivity comes out within 1%, and the wire's differs by 1%. The full mesh's density of states is within 3% of the converged one. These numbers are from the run at 16, 32 and 97 Å. The usual correction of the interpolated phonons, from a finer mesh of k-points, couldn't be had, so they are interpolated plainly, which can put λ a fifth or more off.", "Its λ is over 1.3, and one so large is often overstated. In our test, three compounds with one got about two to four times the λ that measurements give. The resistivity rises with λ. Spin fluctuations are left out, and if they are strong here they would add to the resistivity.", "The remaining notes are on the crystal's structure and ground state.", "Its volume ends 7% larger than in the measured structure from which it began, which is beyond the usual error.", "In its magnetic order, a distortion strains the crystal by up to 1.3% and shifts atoms by up to 0.06 Å, which is averaged out in the structure that is given."]}, "run_times": {"this_property": ["r²SCAN single point, 2 runs (12 atoms): 8 s (75 k-points) and 21 s (600 k-points) on 4 vCPUs (AMD EPYC).", "r²SCAN relaxation (12 atoms, 245 k-points, 7 steps): 9 s on 16 vCPUs (AMD EPYC).", "r²SCAN DFPT electron–phonon coupling with its ground state, Boltzmann resistivity and Eliashberg equations, completed despite an imaginary phonon (12 atoms, 144 k-points, 18-point q-mesh, 3,888-point fine k- and q-mesh): 12 min on 60 vCPUs (Intel Xeon).", "r²SCAN DFPT electron–phonon coupling with its ground state, Boltzmann resistivity and Eliashberg equations (12 atoms, 256 k-points, 32-point q-mesh, 6,912-point fine k- and q-mesh): 28 min on 60 vCPUs (Intel Xeon).", "Together these used 40 vCPU-hours."]}}